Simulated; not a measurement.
{"formula": "Ca2Co17", "space_group": "R-3m", "property": "magnetic ground state among collinear orders", "method": {"name": "r²SCAN", "program": "dft", "known_error": "On metals of V to Ni other than oxides and halides in our tests, it told rightly whether a magnet has a net moment or is an antiferromagnet in 82 of 96, made strong magnets' net moments 14% too large on average, and gave moments to 13 of 22 that have no magnetic order. Its competing phases and elements may have used any of our builds. Put on one zero, their energies agreed within 0.13 meV per atom in nine of ten, but about one magnetic run in fifty ended in another state."}, "notes": ["The moments are spins alone, and a site's is that within a sphere whose radius is about 0.4 of its atom's shortest bond.", "A label such as Co1 counts that element's sites, in the structure's order.", "Moments that are too large can reverse the polarisation's sign, as they do in iron.", "r²SCAN puts the magnetic metals Cr, Fe and Co too low in energy beside many of their compounds, so one that has been made can seem unstable, most of all where that element is among its competing phases.", "In our tests r²SCAN made most magnetic metals' net moments too large, a few by over half. A weak moment can be several times too large, and even a large one may not be real."], "caution": "Some of these results are doubtful; see the notes after them.", "values": {"magnetic_order": "ferromagnetic", "kind_of_order_is_decided_in_this_method": true, "net_moment_μB_per_formula_unit": 30.18, "magnetisation_T": 1.46, "site_moments_μB": {"Ca": -0.15, "Co1": 2.0, "Co2": 1.92, "Co3": 1.95, "Co4": 1.97}, "spin_polarisation_at_fermi_level_percent": -63, "list_of_orders": [{"order": "parallel spins", "energy_meV_per_magnetic_atom": 0}, {"order": "spins opposed in none of the Co1–Co1 pairs at 2.30 Å, none of the Co2–Co3 pairs at 2.37 Å, none of the Co2–Co4 pairs at 2.38 Å and all of the Co1–Co2 pairs at 2.55 Å", "energy_meV_per_magnetic_atom": 103}, {"order": "spins opposed in all of the Co1–Co1 pairs at 2.30 Å, half of the Co2–Co3 pairs at 2.37 Å, none of the Co2–Co4 pairs at 2.38 Å and none of the Co1–Co2 pairs at 2.55 Å", "energy_meV_per_magnetic_atom": 250}]}, "structure": {"cell": {"a": 8.305, "c": 12.12}, "sites": [["Ca", "6c", 0, 0, 0.3455], ["Co", "6c", 0, 0, 0.0949], ["Co", "9d", 0.5, 0, 0.5], ["Co", "18f", 0.288, 0, 0], ["Co", "18h", 0.1636, 0.8364, 0.1769]], "relaxed_in": "r²SCAN", "starting_structure": "a calculated one from the Alexandria database"}, "ground_state": {"method": "r²SCAN", "program": "dft", "energy_above_hull_meV_per_atom": 44}, "notes_on_the_results": {"notes": ["By their coarse meshes of k-points, the list's energies can be several meV off.", "The polarisation is averaged over about 0.1 eV, and is negative since it favours the minority spin.", "This is the lowest state found from 14 collinear starts. The list's distances and energies, per Co, are from rougher runs with fewer k-points, on the structure relaxed from parallel spins. With the two compared states relaxed and with the full k-points, the best other state lies 97 meV per Co higher. The list leaves out further states, from +268 up."]}}